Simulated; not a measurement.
{"formula": "Cd2GeO4", "space_group": "Pnma", "property": "the gap in a hybrid whose share of exact exchange follows the crystal's screening", "method": {"name": "a dielectric-dependent hybrid, starting from the crystal as relaxed in r²SCAN", "program": "dft", "run_in": "DD-r²SCANH with spin–orbit coupling", "in_general": "DD-r²SCANH is r²SCAN with a share 1/ε∞ of exact exchange at every range. Elements beyond Ni bring spin–orbit coupling, except beside some lanthanides. Zero-point motion, narrowing wide gaps by up to 1 eV, is omitted. Allowing for both, over 39 solids (Riemelmoser et al., 2026, Nat. Commun. 17, 8323) its mean error was 0.1 eV for gaps under 4.5 eV and 0.4 above. HSE06 rivals it only below 2 eV. The DFT code gives the permittivity and the levels, and our own scripts find the band edges among them.", "caveats": ["This hybrid has no fitted number, but its authors chose r²SCAN as its base by agreement with measured band gaps, and this crystal may have been among those compared."]}, "notes": ["The DFT code calculated the crystal as relaxed in r²SCAN, with no atom moved, in the dielectric-dependent hybrid DD-r²SCANH, which here is r²SCAN with 26.1% exact exchange at every range."], "values": {"band_gap_by_DD-r²SCANH_in_eV": 3.97, "excess_of_the_least_direct_gap_over_the_band_gap_by_DD-r²SCANH_in_eV": 0, "electronic_permittivity_by_r²SCAN": 3.84}, "structure": {"cell": {"a": 11.179, "b": 6.597, "c": 5.22}, "sites": [["Cd", "4a", 0, 0, 0], ["Cd", "4c", 0.2197, 0.25, 0.4883], ["Ge", "4c", 0.4017, 0.25, 0.933], ["O", "4c", 0.0471, 0.25, 0.7105], ["O", "4c", 0.4038, 0.25, 0.2668], ["O", "8d", 0.1652, 0.539, 0.2801]], "relaxed_in": "r²SCAN", "starting_structure": "a measured one from the Crystallography Open Database"}, "notes_on_the_results": {"notes": ["That share is the inverse of the electronic permittivity, which by perturbation theory in r²SCAN is 3.84, the mean of the principal values 3.69, 3.86 and 3.97.", "Band gap in DD-r²SCANH, with spin–orbit coupling: 3.97 eV, direct, at Γ. Without the coupling the band gap is the same. The change that the coupling makes was found on a coarser k-mesh."]}, "run_times": {"this_calculation": ["r²SCAN DFPT permittivity and Born charges with their ground state (28 atoms, 48 k-points, further k-points of its own for the field's response): 6.1 min on 4 vCPUs (Intel Xeon 6975P-C).", "r²SCAN-based global hybrid single point with band energies, 2 runs (28 atoms, bands at 7 k-points): 2.6 min (18 k-points) and 9.0 min (30 k-points) on 16 vCPUs (Intel Xeon).", "r²SCAN+SOC single point with band energies (28 atoms, 18 k-points, with a search for the band edges over many further k-points): 4 s on one H100 GPU.", "r²SCAN-based global hybrid+SOC single point (28 atoms, 18 k-points): 6.2 min on 32 vCPUs (AMD EPYC).", "Together these used 6.8 vCPU-hours and 4 s of an H100."]}}